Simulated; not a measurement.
{"material": "amorphous Sn₆₂In₂₁Ga₁₇ oxide", "nominal_atomic_percent": {"Ga": 6.05, "In": 7.47, "O": 64.41, "Sn": 22.06}, "how_its_cells_were_made": "The learned potential PET-MAD-S 1.6 cooled 6 melts of about 102 atoms (starting temperature 3200 to 3600 K) at 70 to 78 K/ps, with its pressure corrected to DFT's, to 45% of their starting temperature, and then to 300 K in a few ps. VASP, in r²SCAN+rVV10 without spin, then relaxed each glass's atoms and volume at 0 K. Springs kept the hot anions from pairing. So fast a quench leaves more disorder than a real glass has, and the composition may really crystallise or unmix.", "cells": 5, "density": {"method": "The volume that VASP's r²SCAN+rVV10 gave after the learned potential's quench.", "known_error": "It was 4% from the measured density (root mean square) in 45 oxide glasses and dense films.", "g_per_cm3": 6.52}, "thermal_conductivity": {"method": "Calculated by the harmonic theory of Allen and Feldman, in r²SCAN+rVV10 without spin, by our plane-wave PAW DFT code. That relaxed each cell's atoms again at its volume, to 0.003 eV/Å, and found its force constants by perturbation theory, at 500 eV and Γ. They were interpolated to 4×4×4 wavevectors, with the long-ranged forces of the Born charges. A mode's diffusivity sums its couplings to the others by the heat flux, and we gave that sum's delta function a Gaussian's standard deviation of 1 to 1.1 meV, which is four spacings of the lower half of the modes. The modes have Bose–Einstein statistics, and the structure is frozen at every temperature. Anharmonicity, the long free paths of sound waves, any electrons' heat and a film's interfaces are left out.", "known_error": "It usually reads low, and it failed its check on films. For about 55 bulk oxide glasses at room temperature, it gave a median 0.8 of the measured value, and 0.65 to 1.1 for eight in ten. About a quarter of those were measured as diffusivities, which we multiplied by our own heat capacities. For 19 oxide and nitride films the median was 0.8 too, but that range was 0.5 to 1.6, and it predicted the changes between one laboratory's films no better than assuming none. In–Zn and In–Ga–Zn oxides read 0.45 to 0.75, and no oxide of Hf or Zr could be checked. Other temperatures are nearly unchecked, and the cold values can be much lower still, as Si₃N₄'s was at 100 K.", "numerical_tests": "In tests on three to fourteen oxide cells each, other k-points, a higher cutoff or HSE06 moved the value at 300 K by under 2%. Twice the atoms moved Al₂O₃'s by 2%, and SiO₂'s by −1 ± 8%. VASP's force constants, with our own sum, agreed within 3% in two cells.", "at_300_k_w_per_m_k": 0.837, "its_standard_error_over_the_cells": 0.009, "by_cell_at_300_k_w_per_m_k": {"1": 0.841, "2": 0.813, "3": 0.829, "4": 0.869, "5": 0.833}, "thermal_diffusivity_at_300_k_mm2_per_s": 0.334, "by_temperature_w_per_m_k": {"100 K": 0.451, "150 K": 0.604, "200 K": 0.71, "250 K": 0.785, "300 K": 0.837, "400 K": 0.902, "500 K": 0.937, "600 K": 0.958}}, "minimum_thermal_conductivity": {"method": "Cahill and Pohl's formula, for comparison, with the speeds of sound from Voigt's averages of VASP's r²SCAN+rVV10 elastic constants. For those a learned potential proposed how the ions follow a strain.", "known_error": "For about 75 oxides and nitrides, the value at 300 K was a median 1.0 times the measured one, and 0.7 to 1.6 for eight in ten. Such cells' Young's moduli average about a fifth under the measured ones, so the speeds are probably a tenth low.", "longitudinal_and_transverse_speeds_km_per_s": [5.43, 2.82], "at_300_k_w_per_m_k": 1.0, "at_high_temperature_w_per_m_k": 1.1}, "thermodynamics": {"method": "Our harmonic sums over the same r²SCAN+rVV10 modes of our DFT code, at constant volume.", "known_error": "They weren't checked against measurements. They leave out anharmonicity, expansion, the glass transition and the configurational entropy.", "heat_capacity_j_per_g_k": {"100 K": 0.161, "150 K": 0.24, "200 K": 0.302, "250 K": 0.349, "300 K": 0.384, "400 K": 0.428, "500 K": 0.452, "600 K": 0.468}, "vibrational_entropy_at_300_k_j_per_k_and_mole_of_atoms": 19.9, "zero_point_energy_mev_per_atom": 67.8}, "vibrations": {"method": "Our sums over the same harmonic r²SCAN+rVV10 modes and Allen–Feldman diffusivities of our DFT code, with the cells pooled. A participation ratio is 1 where all atoms share a mode's energy equally.", "known_error": "They weren't checked against measurements. In four cells of various glasses, VASP's wavenumbers agreed within about 5 cm⁻¹ (root mean square). So small a cell describes the lowest band poorly, and overstates a localised mode's participation ratio.", "columns": ["per cent of the modes", "their mean diffusivity in mm²/s", "per cent of the conductivity at 300 K", "their mean participation ratio at Γ", "per cent of the infrared intensity at Γ, by the Born charges of every cell"], "by_wavenumber_per_cm": {"0 to 50": [1.3, 1.103, 5.5, 0.15, 0.2], "50 to 100": [7.2, 0.519, 14.6, 0.26, 0.9], "100 to 150": [10.4, 0.451, 18.0, 0.31, 1.7], "150 to 200": [9.8, 0.408, 14.9, 0.38, 4.8], "200 to 250": [9.6, 0.341, 11.8, 0.4, 7.4], "250 to 300": [7.9, 0.267, 7.3, 0.38, 7.4], "300 to 350": [6.4, 0.223, 4.6, 0.32, 8.8], "350 to 400": [5.5, 0.191, 3.2, 0.25, 8.5], "400 to 450": [5.7, 0.226, 3.6, 0.26, 10.8], "450 to 500": [6.5, 0.267, 4.6, 0.27, 12.9], "500 to 550": [6.0, 0.257, 3.7, 0.27, 11.4], "550 to 600": [5.5, 0.252, 3.0, 0.24, 9.0], "600 to 650": [5.5, 0.23, 2.5, 0.23, 6.6], "650 to 700": [4.9, 0.196, 1.7, 0.18, 4.6], "700 to 750": [4.2, 0.122, 0.8, 0.12, 2.8], "750 to 800": [2.6, 0.057, 0.2, 0.06, 1.5], "800 to 850": [0.7, 0.026, 0.0, 0.04, 0.6], "850 to 900": [0.1, 0.003, 0.0, 0.01, 0.1]}}, "dielectric_response": {"method": "Perturbation theory in r²SCAN+rVV10 by our DFT code, on a shifted 2×2×2 mesh, with the ions' part from the harmonic modes at Γ. One soft mode can dominate that part in a cell, so these are medians over every cell.", "known_error": "These weren't themselves checked against measurements. In 356 oxide cells both constants were a median 2% above those of a method in VASP, whose static constant erred by about 25% against measured oxides. That one was 1.6 to 1.8 times too high for five of nine films with much La or Zr, and only 0.4 to 0.6 of the four highest measured constants, those of Nb₂O₅, SrTa₂O₆, LaLuO₃ and a bismuth borate.", "electronic_dielectric_constant": 4.29, "static_dielectric_constant": 15.3, "mean_born_charges_e": {"Ga": 3.05, "In": 3.39, "O": -2.08, "Sn": 4.09}}, "notes_on_the_results": {"remarks": ["One melt gave no relaxation. The relaxation stalled."]}, "run_times": ["r²SCAN+rVV10 relaxation, perturbation theory with a field and Allen–Feldman sums in our DFT code, 5 runs (101 to 104 atoms): 614 to 840 s each on 16 vCPUs (AMD EPYC)."]}